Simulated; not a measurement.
{"formula": "LaScTaIr2", "space_group": "I-4m2", "property": "optical response and colour of a metal", "method": {"name": "r²SCAN", "program": "dft", "known_error": "In our tests on 21 metals, its reflectance near 633 nm missed the measured one by 4 percentage points in the median, but by 19 to 28 in copper, TiN and AuAl₂, and in an earlier test by 38 in VN."}, "notes": ["The spectrum is that of independent particles, without local fields or spin–orbit coupling. The free electrons' damping isn't calculated, but taken as 0.1 eV. The transitions between bands are smeared by 0.1 eV, and their lifetimes, which would smooth peaks and dips, are left out.", "A reflectance is a flat surface's at normal incidence, and the colour is that of its mirror reflection in daylight. They and ε are means over polarisations. The film is free-standing and has that mean ε, and the sunlight is AM1.5G. The sphere is far smaller than the wavelength, and a value for a range is a mean over photon energy. The dip is the lowest clear local minimum from 390 to 750 nm, and its place is only rough.", "r²SCAN misplaces the f levels of La, so the transitions from or to them are unreliable.", "The lowest plasmon is taken as the first energy at which ε₁ rises through zero with an ε₂ under 2, or under 5 if that zero is sharp. The strongest peak of energy loss can lie far higher. Over 8 eV ε₁ often grazes zero, so the plasmon can be many eV wide, and another zero could have counted. Its energy hasn't been tested against measurement."], "structure": {"cell": {"a": 4.45, "c": 10.831}, "sites": [["La", "2a", 0, 0, 0], ["Sc", "2c", 0, 0.5, 0.25], ["Ta", "2d", 0, 0.5, 0.75], ["Ir", "4e", 0, 0, 0.378]], "relaxed_in": "r²SCAN", "starting_structure": "a calculated one from the Alexandria database"}, "values": {"unscreened_plasma_energy_of_free_electrons_eV": 3.0, "least_unscreened_plasma_energy_over_polarisations_eV": 2.52, "polarisation_of_plasmon_and_onset": "across c", "lowest_plasmon_eV": 12.62, "interband_onset_eV": null, "reflectance_percent": {"450 nm": 43, "550 nm": 50, "633 nm": 56, "650 nm": 55}, "permittivity_at_633_nm": {"ε1": -1.1, "ε2": 24}, "dip_in_reflectance": {"wavelength_nm": 460, "reflectance_percent": 43}, "interband_ε2": {"0.5 eV": 76, "0.75 eV": 38, "1 eV": 28, "1.25 eV": 25, "1.5 eV": 24, "2 eV": 22, "3 eV": 14, "5 eV": 13}, "plasmonic_quality_−ε1/ε2_at_633_nm": 0.05, "colour_CIELAB": {"L*": 76, "a*": 3, "b*": 7, "C*": 8}, "sunlight_absorbed_by_an_opaque_piece_percent": 46, "daylight_through_a_10_nm_film_percent": 28, "width_of_hyperbolic_range_eV": 0.0, "absorption_of_a_small_sphere_in_water_um2_per_um3": {"400 to 700 nm": 14, "700 to 1350 nm": 5.4}, "mean_interband_ε2_from_800_to_2500_nm": 34}, "ground_state": {"method": "r²SCAN", "program": "dft", "energy_above_hull_meV_per_atom": 62, "magnetic_order": "none"}, "notes_on_the_results": {"notes": ["The free electrons' plasma energy is 3.00 eV (3.2 across c and 2.5 along c). The plasmon is given for light polarised across c, where the crystal conducts best. That polarisation's ε₁ first rises through zero at 1.40 eV, but with an ε₂ of 21 that is too damped to count as a plasmon. The lowest zero that is sharp, or has little loss, is the plasmon at 12.62 eV.", "Up to 8 eV, the mean ε₂ of the transitions between bands has a local peak of 15 at 3.2 eV. For light polarised across c, the ε₂ of the transitions between bands is already over 1 at 0.3 eV, the lowest energy that is looked at, so no onset is given. A clear window, in which it stays under 1 just above the plasmon, is looked for only where the plasmon lies under 5 eV.", "At 633 nm, by axis, ε is 0.81 + 18i across c and −5.0 + 35i along c. Depending on the polarisation, it reflects 51% across c and 65% along c, a contrast of 14 points.", "The absorption of a small sphere of it in water has no strong, clear peak between 0.5 and 5 eV, but rises to 39 μm² per μm³ by 5 eV. The sphere's plasmon needs ε₁ near −3.5 and a small ε₂.", "From 2.05 eV to 2.98 eV, ε₁ is negative for one polarisation and positive for another, and that is the widest of several such stretches. But to count as hyperbolic it has to be larger in size than ε₂ in both, and no such range is 0.05 eV wide. Within that stretch it comes nearest at 2.41 eV, where ε is 4.3 + 12i across c and −5.0 + 13i along c."]}, "run_times": {"this_property": ["r²SCAN single point with independent-particle optics (5 atoms, 576 k-points, 99 bands, k·p interpolation between the k-points): 68 s on 4 vCPUs (AMD EPYC)."]}}